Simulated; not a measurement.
{"material": "amorphous Si₀.₈Al₀.₂O₀.₇₆N₀.₇₆ on Si₃Ge", "family": "amorphous insulators on silicon, germanium and other cubic channels", "design": {"channel": "Si3Ge", "host": "Si", "guest": "Al", "share": 0.2, "nitrogen": 0.5}, "what": "one cell of amorphous Si₀.₈Al₀.₂O₀.₇₆N₀.₇₆", "formula": "Al10N38O38Si40", "method": "Quenched from the melt with the learned potential PET-MAD, which also gave the vibrations, and relaxed with its cell in r²SCAN (our DFT code). The gap with vibrations is from one snapshot, so its difference from the gap at rest is noisy. A gap is at Γ. It passes over one filled level for every 20 anions, and up to as many empty ones that are spread over fewer than ten atoms. The optical permittivity is from r²SCAN in VASP.", "check_against_measurements": {"summary": "This method failed its check, against internal photoemission from one group on 12 channels and photoemission from seven groups on silicon. Between channels, a change in the insulator's conduction edge over the channel's valence edge was 0.68 eV off (root mean square), where 0.5 was allowed and predicting no change gives 0.70. A change of insulator was 0.69 eV off for electrons, against 0.64, and 0.87 for holes, against 0.92. Without silica, both were about twice as far off as predicting no change. Against internal photoemission, the conduction edges of insulators other than silica lay 0.5 eV too low on silicon, on average, and 0.5 eV too high on germanium. Barriers for holes were 0.7 eV too high on average, and Al₂O₃'s and HfO₂'s on silicon 0.9 to 2.3 eV too high. Nine of the alloy channels weren't compared, SiGe among them. The channel's gap, which the barrier for electrons subtracts, is unchecked, as are the density, the permittivity and the bonds.", "properties": {}}, "caveats": ["By our own rule, a cell is partly crystallised if its cations' strongest Bragg peak is over half a perfect crystal's. Glassy ones have 0.15 to 0.4 of it, and some lie between.", "The hybrid's gaps of these glasses can miss those of real films by about 2 eV either way. Silica's is 9.9 eV against a measured 8.9 (Afanas'ev and Stesmans, 2000)."], "quench_ps": 13.8, "partly_crystallised": false, "density_g_cm3": 2.518, "optical_permittivity_zz": 2.902, "gap_ev": {"r2scan": 3.821, "hse06": 4.772, "dielectric_dependent_pbe0": 6.388, "dielectric_dependent_pbe0_with_vibrations": 6.625}, "cations": {"Al": {"anions_around": 4.0, "median_bond_angstrom": 1.85}, "Si": {"anions_around": 3.975, "median_bond_angstrom": 1.701}}, "largest_force_left_ev_angstrom": 0.016, "structure_from_learned_potential": {"lattice_angstrom": [[11.87, 0.0, 0.0], [0.0, 11.87, 0.0], [0.0, 0.0, 11.87]], "sites_fractional": [["N", 0.9423, 0.7766, 0.6723], ["Si", 0.3835, 0.7762, 0.8589], ["N", 0.7261, 0.8086, 0.4659], ["Si", 0.3034, 0.374, 0.5214], ["N", 0.0963, 0.236, 0.9984], ["O", 0.1185, 0.9071, 0.7105], ["O", 0.5261, 0.9422, 0.7238], ["O", 0.2672, 0.0205, 0.3915], ["Al", 0.5747, 0.8044, 0.4258], ["Si", 0.8296, 0.1044, 0.6042], ["O", 0.932, 0.7653, 0.0751], ["N", 0.524, 0.797, 0.8835], ["N", 0.9992, 0.545, 0.6603], ["N", 0.6659, 0.3894, 0.9706], ["Si", 0.7539, 0.0954, 0.8408], ["O", 0.465, 0.9008, 0.4273], ["Si", 0.8006, 0.1911, 0.3701], ["N", 0.3114, 0.2379, 0.5135], ["Al", 0.86, 0.802, 0.8119], ["Si", 0.4184, 0.3213, 0.1462], ["Al", 0.6348, 0.2451, 0.0053], ["Si", 0.6183, 0.8861, 0.81], ["Si", 0.4606, 0.8362, 0.1684], ["Si", 0.2558, 0.6765, 0.7437], ["Si", 0.384, 0.9738, 0.3429], ["Al", 0.2033, 0.8345, 0.1932], ["N", 0.7241, 0.099, 0.6958], ["Si", 0.5759, 0.4407, 0.2978], ["Si", 0.6172, 0.1989, 0.7128], ["Si", 0.565, 0.3587, 0.532], ["O", 0.7211, 0.9784, 0.1864], ["N", 0.4584, 0.0865, 0.2776], ["N", 0.5579, 0.6534, 0.4798], ["N", 0.1551, 0.7515, 0.3077], ["Si", 0.0235, 0.1306, 0.5775], ["O", 0.1905, 0.4567, 0.9085], ["O", 0.8843, 0.1142, 0.8722], ["O", 0.9199, 0.211, 0.622], ["N", 0.7788, 0.7548, 0.2305], ["Si", 0.4264, 0.0306, 0.7044], ["Si", 0.209, 0.5945, 0.9237], ["O", 0.1262, 0.8615, 0.0754], ["N", 0.3908, 0.4609, 0.1106], ["N", 0.6923, 0.785, 0.0471], ["Si", 0.8527, 0.547, 0.6967], ["Si", 0.4791, 0.5658, 0.1566], ["Si", 0.5727, 0.7234, 0.9959], ["Si", 0.6868, 0.8505, 0.1786], ["O", 0.2274, 0.5964, 0.6394], ["Si", 0.9955, 0.1906, 0.3277], ["N", 0.7555, 0.5963, 0.6077], ["N", 0.4811, 0.165, 0.6929], ["N", 0.7246, 0.8204, 0.7448], ["O", 0.9585, 0.8669, 0.8956], ["N", 0.1014, 0.619, 0.4571], ["O", 0.7688, 0.1275, 0.4849], ["O", 0.9015, 0.2865, 0.3817], ["O", 0.5721, 0.8245, 0.2594], ["O", 0.4938, 0.221, 0.0704], ["Si", 0.5423, 0.1936, 0.3274], ["N", 0.8875, 0.6381, 0.8217], ["Si", 0.6844, 0.5742, 0.4827], ["Si", 0.8106, 0.7086, 0.0969], ["Si", 0.0623, 0.7539, 0.417], ["O", 0.2328, 0.5274, 0.2813], ["N", 0.1494, 0.1179, 0.6422], ["O", 0.3338, 0.7893, 0.7261], ["O", 0.14, 0.4014, 0.1094], ["Al", 0.7685, 0.762, 0.6098], ["O", 0.1397, 0.034, 0.8862], ["O", 0.3292, 0.6475, 0.4353], ["N", 0.682, 0.1865, 0.2898], ["N", 0.469, 0.7038, 0.1061], ["O", 0.8034, 0.4574, 0.7948], ["O", 0.2952, 0.2581, 0.1531], ["Si", 0.011, 0.6649, 0.7477], ["N", 0.6248, 0.3389, 0.6643], ["N", 0.3342, 0.6376, 0.8637], ["N", 0.6147, 0.5095, 0.175], ["Si", 0.0157, 0.8896, 0.6199], ["Al", 0.2415, 0.5065, 0.1388], ["O", 0.0855, 0.8532, 0.5071], ["N", 0.6368, 0.4392, 0.4326], ["Al", 0.2128, 0.1152, 0.4885], ["O", 0.6815, 0.9854, 0.8873], ["O", 0.5072, 0.9376, 0.0886], ["N", 0.9378, 0.0077, 0.6006], ["N", 0.0675, 0.1475, 0.4426], ["Si", 0.1588, 0.2618, 0.1266], ["Si", 0.2118, 0.6313, 0.3629], ["Al", 0.6845, 0.3691, 0.818], ["O", 0.9732, 0.0081, 0.0582], ["Si", 0.8757, 0.5272, 0.9204], ["Al", 0.4399, 0.0711, 0.1194], ["Si", 0.1162, 0.5418, 0.5735], ["Si", 0.7625, 0.1078, 0.1909], ["N", 0.8026, 0.5752, 0.0377], ["N", 0.5368, 0.2247, 0.474], ["N", 0.4985, 0.3224, 0.2683], ["Si", 0.2766, 0.9943, 0.9267], ["Si", 0.4311, 0.1707, 0.5558], ["O", 0.1787, 0.4221, 0.5351], ["N", 0.66, 0.2108, 0.8532], ["Si", 0.6735, 0.5072, 0.0425], ["N", 0.9692, 0.4352, 0.9441], ["N", 0.4267, 0.4455, 0.519], ["O", 0.9331, 0.7625, 0.3882], ["O", 0.0904, 0.222, 0.2347], ["N", 0.3142, 0.0226, 0.7894], ["Al", 0.0091, 0.1078, 0.956], ["Si", 0.9981, 0.8775, 0.027], ["O", 0.7749, 0.601, 0.3839], ["O", 0.3204, 0.0644, 0.0311], ["O", 0.2008, 0.6212, 0.0564], ["Si", 0.0891, 0.3813, 0.971], ["O", 0.7374, 0.163, 0.07], ["O", 0.591, 0.5916, 0.9681], ["Si", 0.1763, 0.0261, 0.7439], ["Si", 0.8033, 0.7357, 0.3685], ["Si", 0.4435, 0.5767, 0.4468], ["O", 0.4697, 0.5431, 0.3071], ["N", 0.1311, 0.6743, 0.8222], ["O", 0.3098, 0.8611, 0.9405], ["O", 0.3811, 0.0406, 0.572], ["N", 0.8825, 0.1155, 0.2717], ["N", 0.3443, 0.883, 0.2306]]}, "structure_after_r2scan": {"lattice_angstrom": [[11.855, -0.035, -0.23], [-0.035, 11.81, 0.09], [-0.23, 0.09, 11.938]], "sites_fractional": [["N", 0.9395, 0.7768, 0.6719], ["Si", 0.3828, 0.7776, 0.8598], ["N", 0.7282, 0.809, 0.4647], ["Si", 0.302, 0.3731, 0.518], ["N", 0.0974, 0.2359, 0.9988], ["O", 0.1172, 0.9065, 0.7157], ["O", 0.5257, 0.9413, 0.7181], ["O", 0.2679, 0.0194, 0.3846], ["Al", 0.5765, 0.8046, 0.4248], ["Si", 0.8332, 0.1085, 0.6048], ["O", 0.9305, 0.7672, 0.0767], ["N", 0.5241, 0.7997, 0.882], ["N", 0.9984, 0.5429, 0.6614], ["N", 0.6618, 0.3907, 0.9682], ["Si", 0.7551, 0.097, 0.84], ["O", 0.469, 0.9027, 0.4285], ["Si", 0.803, 0.1942, 0.3682], ["N", 0.3102, 0.237, 0.5062], ["Al", 0.8612, 0.8006, 0.8102], ["Si", 0.4168, 0.3218, 0.1457], ["Al", 0.6309, 0.2449, 0.0025], ["Si", 0.6193, 0.8843, 0.8059], ["Si", 0.4595, 0.8363, 0.1679], ["Si", 0.255, 0.676, 0.7461], ["Si", 0.3854, 0.973, 0.3411], ["Al", 0.202, 0.8359, 0.1968], ["N", 0.729, 0.1051, 0.6947], ["Si", 0.5762, 0.4411, 0.2968], ["Si", 0.6184, 0.1999, 0.7096], ["Si", 0.5637, 0.3584, 0.5295], ["O", 0.7168, 0.9775, 0.1939], ["N", 0.4595, 0.0855, 0.2765], ["N", 0.5599, 0.6522, 0.476], ["N", 0.1519, 0.7551, 0.3115], ["Si", 0.0271, 0.1303, 0.5736], ["O", 0.187, 0.4568, 0.9101], ["O", 0.886, 0.1166, 0.8726], ["O", 0.9285, 0.2129, 0.62], ["N", 0.783, 0.754, 0.2326], ["Si", 0.4245, 0.0298, 0.7036], ["Si", 0.21, 0.5947, 0.9253], ["O", 0.1284, 0.8599, 0.0741], ["N", 0.3867, 0.4617, 0.11], ["N", 0.6897, 0.7859, 0.0512], ["Si", 0.8524, 0.5432, 0.6983], ["Si", 0.4786, 0.5667, 0.1525], ["Si", 0.5695, 0.7257, 0.9973], ["Si", 0.6868, 0.8484, 0.182], ["O", 0.2271, 0.5943, 0.6437], ["Si", 0.9967, 0.1898, 0.3257], ["N", 0.7552, 0.5958, 0.6087], ["N", 0.4821, 0.1628, 0.6887], ["N", 0.7233, 0.8177, 0.7429], ["O", 0.9587, 0.8672, 0.8953], ["N", 0.1022, 0.6187, 0.4592], ["O", 0.7713, 0.136, 0.4849], ["O", 0.9064, 0.2887, 0.3759], ["O", 0.5732, 0.8213, 0.2604], ["O", 0.4917, 0.2238, 0.0702], ["Si", 0.543, 0.1933, 0.3279], ["N", 0.8897, 0.6362, 0.8208], ["Si", 0.6853, 0.5734, 0.4823], ["Si", 0.8101, 0.7098, 0.0993], ["Si", 0.0649, 0.7564, 0.4215], ["O", 0.2283, 0.5293, 0.2827], ["N", 0.1539, 0.1156, 0.6393], ["O", 0.3314, 0.79, 0.7265], ["O", 0.14, 0.4003, 0.1114], ["Al", 0.7692, 0.7617, 0.6095], ["O", 0.1428, 0.0363, 0.8844], ["O", 0.3303, 0.6475, 0.4337], ["N", 0.6812, 0.1878, 0.2888], ["N", 0.467, 0.7058, 0.1034], ["O", 0.8013, 0.4561, 0.7971], ["O", 0.2955, 0.255, 0.1561], ["Si", 0.0105, 0.6638, 0.7466], ["N", 0.6229, 0.3409, 0.6639], ["N", 0.3345, 0.6379, 0.8672], ["N", 0.6143, 0.5088, 0.1737], ["Si", 0.0154, 0.8895, 0.6207], ["Al", 0.2399, 0.5075, 0.1421], ["O", 0.0902, 0.853, 0.5144], ["N", 0.6374, 0.4381, 0.4325], ["Al", 0.2164, 0.1068, 0.4882], ["O", 0.6851, 0.9837, 0.8823], ["O", 0.5054, 0.9394, 0.0901], ["N", 0.9384, 0.0087, 0.5982], ["N", 0.0695, 0.1435, 0.4406], ["Si", 0.1588, 0.2601, 0.1283], ["Si", 0.2083, 0.6318, 0.3647], ["Al", 0.6803, 0.37, 0.8178], ["O", 0.977, 0.0082, 0.0575], ["Si", 0.8736, 0.5279, 0.9229], ["Al", 0.441, 0.0728, 0.1203], ["Si", 0.1152, 0.5397, 0.5762], ["Si", 0.7584, 0.1074, 0.1931], ["N", 0.8003, 0.5775, 0.036], ["N", 0.5369, 0.2223, 0.4736], ["N", 0.4978, 0.3227, 0.2686], ["Si", 0.2789, 0.9938, 0.927], ["Si", 0.4301, 0.1696, 0.5519], ["O", 0.1788, 0.4209, 0.5381], ["N", 0.6591, 0.21, 0.8521], ["Si", 0.6712, 0.5073, 0.0419], ["N", 0.9656, 0.4345, 0.951], ["N", 0.4272, 0.4438, 0.5131], ["O", 0.9342, 0.7657, 0.3973], ["O", 0.0906, 0.2198, 0.2341], ["N", 0.3173, 0.0223, 0.7914], ["Al", 0.0131, 0.1077, 0.9552], ["Si", 0.9987, 0.8774, 0.0268], ["O", 0.7765, 0.6009, 0.3875], ["O", 0.32, 0.0647, 0.0318], ["O", 0.2005, 0.6218, 0.0562], ["Si", 0.0877, 0.3815, 0.9729], ["O", 0.7313, 0.1598, 0.0705], ["O", 0.5845, 0.593, 0.9707], ["Si", 0.1779, 0.0257, 0.7446], ["Si", 0.8053, 0.7363, 0.3715], ["Si", 0.4444, 0.5761, 0.4421], ["O", 0.4706, 0.5452, 0.3031], ["N", 0.132, 0.6744, 0.8211], ["O", 0.3107, 0.8597, 0.9412], ["O", 0.3722, 0.0405, 0.5714], ["N", 0.8808, 0.1159, 0.2725], ["N", 0.3457, 0.8791, 0.2317]]}, "run_times": ["r²SCAN and HSE06 on the channel's crystal in our DFT code (8 atoms): 120 s on 16 vCPUs (Intel Xeon).", "melt, quench and vibrations of the glass with PET-MAD, 6 runs (126 atoms): 1,090 to 1,171 s each on 4 vCPUs (Intel Xeon).", "r²SCAN relaxation of the glass in our DFT code, 5 runs (126 atoms): 115 to 308 s each on 16 vCPUs (AMD EPYC, Intel Xeon).", "levels of the glass in our DFT code, once with HSE06 and twice with dielectric-dependent PBE0, 5 runs (126 atoms): 149 to 231 s each on 16 vCPUs (AMD EPYC).", "r²SCAN relaxation of the glass in our DFT code, with no result: 765 s on 16 vCPUs (Intel Xeon).", "melt and quench of the insulator on the channel with PET-MAD, 10 runs (252 atoms): 1,099 to 1,524 s each on 16 vCPUs (AMD EPYC).", "r²SCAN relaxation of the stack in our DFT code, 10 runs (252 atoms): 132 to 512 s each on 16 vCPUs (AMD EPYC, Intel Xeon)."]}